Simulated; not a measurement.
{"formula": "Li4Ni3Co3Sn2O16", "space_group": "Cm", "property": "magnetic ordering temperature, exchange couplings and magnons", "method": {"name": "r²SCAN+U (U = 2.4 eV on Ni and 2.3 eV on Co) fit to collinear orders' energies, with a classical Monte Carlo", "program": "The DFT code and UppASD 6.0.2", "known_error": "On oxides and fluorides with a U it was mostly too low, and came within a quarter of the measured ordering temperature for 7 of 9 in our first test but only 1 of 11 in a second, where it gave 0.1 to 2 times the measured one, and it was far too high for a ferromagnetic iodide."}, "notes": ["These values belong to the calculated collinear order, which may well not be the real one, and another order would have others.", "The couplings are from the energies of collinear orders, with the relaxed crystal held. 22 runs were made, in cells of up to 56 atoms. The k-meshes have 36 to 72 points.", "The model leaves out anisotropy, which can hold a collinear order against a small gain.", "The Curie–Weiss temperature is much rougher than an ordering temperature, and can have the wrong sign where couplings compete.", "A coupling's neighbours are the number of such pairs that an atom of its first site has, on average.", "With the same couplings, quantum spins S would have mean-field and Curie–Weiss temperatures (S + 1)/S times as large as these classical ones.", "With a U the couplings and magnons may still be too strong. Classical spins order too low, which can hide that in the temperature.", "An element's sites are numbered as they come in the structure.", "The values leave out spin–orbit coupling.", "The remaining notes are on the crystal's structure and ground state.", "In our tests on oxides, the gap in r²SCAN with a U missed measured ones by 0.5 eV on average, and was about as often too wide as too narrow.", "r²SCAN+U can choose the wrong magnetic order, or give one to a crystal that really has none."], "caution": "Some of these results are doubtful; see the notes after them.", "structure": {"cell": {"a": 10.024, "b": 5.654, "c": 9.464, "beta": 91.47}, "sites": [["Li", "2a", 0, 0, 0], ["Li", "2a", -0.007, 0, 0.4995], ["Li", "2a", 0.3377, 0, 0.896], ["Li", "2a", 0.6534, 0, 0.404], ["Ni", "2a", 0.8272, 0, 0.7191], ["Ni", "4b", 0.4103, 0.2473, 0.2212], ["Co", "2a", 0.1643, 0, 0.219], ["Co", "4b", 0.0806, 0.2532, 0.7199], ["Sn", "2a", 0.319, 0, 0.499], ["Sn", "2a", 0.6692, 0, 0.9933], ["O", "2a", -0.001, 0, 0.3114], ["O", "2a", -0.005, 0, 0.8132], ["O", "2a", 0.1485, 0, 0.6079], ["O", "2a", 0.326, 0, 0.121], ["O", "2a", 0.4724, 0, 0.3442], ["O", "2a", 0.5163, 0, 0.839], ["O", "2a", 0.6636, 0, 0.619], ["O", "2a", 0.8455, 0, 0.1038], ["O", "4b", 0.0868, 0.2352, 0.1057], ["O", "4b", 0.2428, 0.2741, 0.8327], ["O", "4b", 0.2407, 0.2246, 0.3419], ["O", "4b", 0.4136, 0.2656, 0.6088]], "relaxed_in": "r²SCAN+U (U = 2.4 eV on Ni and 2.3 eV on Co)", "starting_structure": "a calculated one from the Materials Project"}, "values": {"curie_temperature_K": null, "mean_field_temperature_K": null, "curie_weiss_temperature_K": 27, "model_keeps_the_order": false, "magnon_bandwidth_meV": null, "mean_spins_with_what_they_induce_μB": {"Ni2": 1.0, "Co1": 1.0}, "chief_couplings": [{"pair": "Ni2–Ni2", "distance_Å": 2.8, "neighbours": 1, "J_meV": 2.25}, {"pair": "Ni2–Ni2", "distance_Å": 2.86, "neighbours": 1, "J_meV": 1.58}, {"pair": "Ni2–Ni2", "distance_Å": 5.01, "neighbours": 2, "J_meV": 0.14}, {"pair": "Ni2–Ni2", "distance_Å": 5.65, "neighbours": 2, "J_meV": -0.07}, {"pair": "Ni2–Ni2", "distance_Å": 5.75, "neighbours": 2, "J_meV": 1.57}, {"pair": "Ni2–Ni2", "distance_Å": 5.75, "neighbours": 2, "J_meV": 0.71}, {"pair": "Ni2–Co1", "distance_Å": 2.83, "neighbours": 1, "J_meV": -1.76}, {"pair": "Ni2–Co1", "distance_Å": 2.92, "neighbours": 1, "J_meV": 3.1}, {"pair": "Ni2–Co1", "distance_Å": 4.92, "neighbours": 1, "J_meV": -0.12}, {"pair": "Co1–Co1", "distance_Å": 5.65, "neighbours": 2, "J_meV": -0.28}, {"pair": "Co1–Co1", "distance_Å": 5.75, "neighbours": 4, "J_meV": -0.08}]}, "ground_state": {"method": "r²SCAN+U", "program": "dft", "energy_above_hull_meV_per_atom": 44, "magnetic_order": "ferromagnetic"}, "notes_on_the_results": {"notes": ["They are fitted to E = −Σ J e·e over pairs of unit vectors, so a positive J favours parallel spins. There are 13 couplings, out to 9.5 Å, which take in those of longer bonds. Of the couplings, 2 are too small to tell from none, and taken as none. The fit has no separate term for one bond within that reach, at 7.47 Å, so its coupling is either missing or taken in by others. The fit misses the energies by 0.03 meV per spin, where those energies span 7.3 meV per spin.", "All of one atom's couplings add up to: Ni2 +9.75, Co1 +1.56 meV.", "Cooled in UppASD, the model ends in a spiral or canted state, 0.28 meV per spin below this order. That gain is 7.4% of the cooled state's energy. In that state the Ni2–Co1 pairs at 2.83 Å that are parallel in this order have a mean cosine of −0.05, and the Ni2–Ni2 pairs at 5.75 Å that are parallel in this order have a mean cosine of +0.61.", "In a classical Monte Carlo (UppASD) the cooled state orders at 11 K, against 34 K in mean field. Since that state isn't the collinear order that was calculated, neither of its temperatures is given as a value. In one direction its order has next to no stiffness, since its layers or chains are hardly coupled or since couplings cancel, and a lone layer or chain of such spins never quite orders. So the Monte Carlo's figure is only an estimate: the temperature at which the order spreads across the finite sample that was simulated, or across one of its layers. Whether and where the real crystal orders would depend on its anisotropy and on quantum fluctuations, which are left out."]}, "run_times": {"this_property": ["r²SCAN+U single point, 22 runs (spin-polarised): from 45 s (56 atoms, 45 k-points) to 6.2 min (56 atoms, 36 k-points) on 16 vCPUs, summing to 74 min.", "UppASD, classical Heisenberg Monte Carlo temperature scan with the model's ground state (3 spins and 19 couplings per cell, supercells of some thousands of spins): 1.9 min on 16 vCPUs (AMD EPYC).", "Together these used 20 vCPU-hours."]}}